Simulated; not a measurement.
{"fragment": "CH2CHCH2", "formula": "C3H5", "face": "CoSi(100)", "about": "Part of a network of reactions for the thermal atomic layer deposition of CoSi on itself. The slab was cut from the crystal at rev-vdW-DF2's lattice (a = 4.419 Å), and is 7.5 Å thick, with its lowest 50% of atoms held and Co and Si outermost. In rev-vdW-DF2 it had the lowest surface energy, by only 1 to 3%, of 29 endings of 6 low-index faces that aren't polar, each in its smallest cell, at chemical potentials midway between those of the film's equilibria with its two neighbouring solids. In rev-vdW-DF2's tests of this slab with Cl, CO and an adatom, a finer k-mesh than the energies' moved an energy of adsorption by up to 0.008 eV (0.5%), a wider cell (where the site was the same) by 0.005 eV (0.3%), and more held layers by 0.01 eV (0.7%), where the percentages are of those energies' mean size. The clean slab has no moment in rev-vdW-DF2, but r²SCAN+rVV10 has a magnetic state that is 20 meV an atom lower, which isn't used.", "method": "Plane-wave PAW DFT. rev-vdW-DF2 made the structures and vibrations, from starts that learned potentials proposed, and r²SCAN+rVV10, optB88-vdW and RPBE are single points on those structures. optB88-vdW is close kin to rev-vdW-DF2, so their agreement shows little, and RPBE has no dispersion, so it binds large fragments too weakly. A star marks what is adsorbed. Each fragment is alone in its cell on a clean face, where a film that grows is crowded and rough. Energies are electronic, with no zero-point energy unless they say so. The slab is Co48Si48, with its lowest 48 atoms held, in a cell of 1.17 nm² by 22.5 Å, with a dipole correction. Its k-mesh is 2×2 shifted for structures and 3×3 for energies, which are extrapolated from a Gaussian smearing of 0.2 eV. Each energy had a search for lower electronic states. rev-vdW-DF2's also tested for a magnet, and the other methods have spin only where it found one. Free molecules and solids were relaxed in rev-vdW-DF2 too, in cells and meshes of their own, and each method has one cutoff for them and the slab. Atoms count as bonded within 1.22 times the sum of their covalent radii plus 0.1 Å, and hollows of different stacking aren't told apart. Wavenumbers are with the slab held still, so by the reduced mass the stretch of a bond to one of its atoms is too low, by up to about half where that atom is much the lighter.", "search": "The learned potential PET-MAD relaxed 112 starts, which were made by docking it at random sites. It then tried 64 changes to the lowest. Another learned potential relaxed 144 more starts. DFT relaxed 5 of the proposed structures.", "known_errors": ["Against 9 binding energies of H, O and small molecules on Ru, Rh and Ir, derived from measurements, the mean absolute error was 0.33 eV (29% of the mean size) in rev-vdW-DF2, 0.49 (43%) in r²SCAN+rVV10, 0.33 (29%) in optB88-vdW and 0.29 (25%) in RPBE. In rev-vdW-DF2, all of them were too strong. RPBE's error is mostly that of NH₃ and two alkanes, which it binds too weakly or not at all. In rev-vdW-DF2, 7 differences between them of over 0.2 eV (0.61 on average) were 25% off, and 100% had the right sign. So rev-vdW-DF2 missed our pass mark (0.2 eV and 25%, with differences under 50% off and 85% right in sign). Trends between faces are barely tested. No measured case had a halogen, a precursor or a large ligand, or was on Mo or a compound.", "A random 75 early fragments were searched again, about three times as hard and from another seed. In rev-vdW-DF2 that found a state over 0.1 eV lower (3% of a mean formation energy) in 6 of them, by at most 0.8 eV. The larger ones among them had had about 50 to 65 starts on PET-MAD, where later ones have 112."], "formation_energy_eV": {"reaction": "3 CH4(g) → CH2CHCH2* + 3.5 H2(g)", "rev-vdW-DF2": 1.83, "r²SCAN+rVV10": 2.02, "optB88-vdW": 1.83, "RPBE": 2.9, "range": "1.07 eV, 50% of their mean size (0.19 eV without RPBE)", "signs": "agree"}, "in_rev-vdW-DF2": {"bonded": "C to 1 Si; C to 1 Co (×2)", "bonds_to_the_slab_Å": {"C1–Si(s)": [1.93], "C4–Co(s)": [2.15], "C6–Co(s)": [2.08]}, "own_bonds_Å": {"C1–H2": 1.1, "C1–H3": 1.1, "C1–C4": 1.51, "C4–H5": 1.09, "C4–C6": 1.4, "C6–H7": 1.09, "C6–H8": 1.09}, "bader_charge_e": -0.68, "bader_charges_e": {"C1": -0.59, "H2": 0.02, "H3": 0.03, "C4": -0.1, "H5": 0.03, "C6": -0.13, "H7": 0.04, "H8": 0.02}, "work_function_eV": {"clean": 4.79, "with_it": 4.49}, "d_band_centre_of_the_bonded_atoms_when_clean_eV": -1.05, "largest_move_of_a_slab_atom_Å": 0.2, "poses_and_their_eV_above_it_on_the_structures_mesh": [["C to 1 Si; C to 1 Co (×2)", 0.0], ["C to 1 Si; C to 1 Co (×2)", 0.03], ["C to 1 Si; C to 1 Co (×2)", 0.09], ["C to 1 Si; C to 1 Co (×2)", 0.16], ["C to 1 Co (×2); C to 1 Co and 1 Si", 0.43]], "structure_Å": "C1 0.00 0.00 2.02; H2 0.11 0.94 2.57; H3 -0.88 -0.55 2.39; C4 1.26 -0.83 2.03; H5 1.15 -1.88 2.29; C6 2.54 -0.26 2.05; H7 3.40 -0.84 2.39; H8 2.64 0.83 2.16; Si(s) -0.11 0.32 0.12; Co(s) 2.16 -0.81 0.08"}, "run_times": ["a search for a fragment's poses with the learned potential PET-MAD (104 atoms): 792 s on 16 vCPUs (AMD EPYC).", "relaxations with a learned potential, and not DFT (104 atoms): 25 s on one shared H100.", "rev-vdW-DF2 relaxation of a slab, 6 runs (96 to 104 atoms): 26 to 296 s each on 16 vCPUs (AMD EPYC).", "rev-vdW-DF2 single point on a slab, with a search for lower electronic states, 3 runs (96 to 104 atoms): 20 to 666 s each on 16 vCPUs (AMD EPYC).", "r²SCAN+rVV10 single point on a slab, with a search for lower electronic states, 2 runs (96 to 104 atoms): 140 to 279 s each on 16 vCPUs (AMD EPYC).", "optB88-vdW single point on a slab, with a search for lower electronic states, 2 runs (96 to 104 atoms): 38 to 88 s each on 16 vCPUs (AMD EPYC).", "RPBE single point on a slab, with a search for lower electronic states, 2 runs (96 to 104 atoms): 33 to 61 s each on 16 vCPUs (AMD EPYC).", "rev-vdW-DF2 force constants of an adsorbate by finite differences in the DFT code, 2 runs (104 atoms): 522 to 565 s each on 16 vCPUs (AMD EPYC)."]}